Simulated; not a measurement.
{"formula": "Cr2N", "space_group": "P-31m", "property": "relaxed structure and ground state", "method": {"name": "optB86b-vdW", "program": "VASP 6.6.1", "in_general": "The crystal is relaxed with density functional theory in VASP, a plane-wave PAW code, using optB86b-vdW, a nonlocal van der Waals functional, with spin. DFT starts from a learned potential's guess (PET-MAD or PET-OMat) where that lies near the starting structure, and from the starting structure too where the guess goes far. A few collinear magnetic orders are tried wherever a moment survives, and the relaxation keeps the starting symmetry unless such an order lowers it. All this is at 0 K, for perfectly ordered crystals, without zero-point energy, spin–orbit coupling or a Hubbard U. VASP gives the energies, forces and stresses, and our own optimiser moves the atoms and the cell, with the stress corrected for the finite cutoff."}, "structure": {"cell": {"a": 4.752, "c": 4.376}, "sites": [["Cr", "6k", 0.3262, 0, 0.2529], ["N", "1a", 0, 0, 0], ["N", "2d", "1/3", "2/3", 0.5]], "relaxed_in": "optB86b-vdW", "starting_structure": "a measured one from the Crystallography Open Database", "before_relaxation": {"space_group": "P-31m", "cell": {"a": 4.811, "c": 4.477}, "sites": [["Cr", "6k", 0.333, 0, 0.2491], ["N", "1a", 0, 0, 0], ["N", "2d", "1/3", "2/3", 0.5]]}}, "values": {"volume_Å3_per_atom": 9.51, "density_g_per_cm3": 6.87, "formation_energy_eV_per_atom": -0.513, "band_gap_eV": 0.0, "magnetic_order": "none"}, "measured": ["Measured at an unlisted temperature: a = 4.811 Å and c = 4.477 Å (Cabana et al., Inorganic Chemistry, 2004; COD 4311894). The relaxed volume is 4.6% smaller. In the measured cell, the relaxed fractional coordinates put every atom within 0.04 Å of its measured place."], "notes_on_the_results": {"notes": ["Relaxed Cr₂N: space group P-31m, 9 atoms in the primitive cell, 9.51 Å³ per atom, 6.87 g/cm³", "Neighbours: Cr has 3 N (1 at 1.90 and 2 at 1.93 Å) and 12 Cr at 2.66 to 2.77 Å. N1 has 6 Cr at 1.90 Å [NCr₆ octahedron]. N2 has 6 Cr at 1.93 Å [NCr₆ octahedron].", "Formation energy: −0.513 eV per atom, from antiferromagnetic bcc Cr (space group Im-3m) and N₂ molecules.", "Magnetism: no moments.", "No state is clearly lower than this one, of those found from 19 collinear starts. On the structure relaxed from parallel spins, rougher runs with fewer k-points give the states these energies in meV per Cr, by the share of Cr–Cr pairs that are opposed: 2/3 at 2.67 Å (0.3 μB on Cr), −0.3; no moments, 0. With each relaxed and with the full k-points, the lowest of them lies 0.1 meV per Cr below this state, which is too little to count.", "Band gap (optB86b-vdW): none, so it is a metal. The density of states at the Fermi level, averaged over about 0.1 eV, is 1.02 per eV per atom."]}, "run_times": {"this_calculation": ["VASP, optB86b-vdW single point, 21 runs (9 atoms): from 49 s (324 k-points, light settings) to 5.5 min (7×7×7 k-mesh, spin-polarised, light settings) on 16 vCPUs, summing to 55 min.", "VASP, optB86b-vdW single point, 8 runs (18 atoms, spin-polarised): from 4.3 min (150 k-points, light settings) to 13 min (324 k-points) on 32 vCPUs, summing to 68 min.", "The learned potential PET-OMat, finite-difference Hessian to precondition DFT's relaxation, 6 runs: from 7 s (9 atoms) to 10 s (18 atoms) on 4 vCPUs, summing to 50 s.", "VASP, optB86b-vdW relaxation, 4 runs (9 atoms): from 5.8 min (9×9×9 k-mesh, 4 steps) to 9.6 min (7×7×7 k-mesh, spin-polarised, 7 steps) on 16 vCPUs, summing to 33 min.", "VASP, optB86b-vdW relaxation, 2 runs (18 atoms, 144 k-points, spin-polarised, 7 steps): 19 to 30 min each on 32 vCPUs (AMD EPYC).", "VASP, optB86b-vdW single point with band energies (9 atoms, 576 k-points, bands at 176 k-points): 2.5 min on 16 vCPUs (AMD EPYC).", "Together these used 87 vCPU-hours."]}}